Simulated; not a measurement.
{"formula": "Zr2GaSb", "space_group": "P2_1/m", "property": "Bader charges", "method": {"name": "r²SCAN, with Bader's analysis of the density", "program": "our DFT code", "known_error": "In our tests on over 100 crystals, our DFT code's and VASP's mean charges of an element differed by 0.01 e in the median, and by about 0.3 e at most, in perchlorates, where our DFT code's match a calculation with all the electrons."}, "notes": ["A Bader charge is not an oxidation state: in a salt it's usually smaller, and in an alloy it also counts how the atoms share the space.", "Our own script averages the atoms' charges, and gives any maximum of the density on a bond between two like atoms of a non-metal or metalloid to those atoms.", "Electrons between the atoms, as in an electride, count as an atom's unless the density has a maximum there.", "The values leave out spin–orbit coupling."], "values": {"mean_charges_e": {"Zr": 1.27, "Ga": -1.11, "Sb": -1.44}, "mean_basin_volumes_Å3": {"Zr": 16.7, "Ga": 21.5, "Sb": 28.8}}, "structure": {"cell": {"a": 5.636, "b": 4.019, "c": 7.915, "beta": 110.94}, "sites": [["Zr", "2e", 0.1997, 0.25, 0.421], ["Zr", "2e", 0.7271, 0.25, 0.9369], ["Ga", "2e", 0.1025, 0.25, 0.7983], ["Sb", "2e", 0.6197, 0.25, 0.2917]], "relaxed_in": "r²SCAN", "starting_structure": "a calculated one from the Alexandria database"}, "ground_state": {"method": "r²SCAN", "program": "our DFT code", "energy_above_hull_meV_per_atom": 103, "magnetic_order": "none"}, "run_times": {"this_property": ["Our DFT code, r²SCAN single point with Bader charges (8 atoms, 560 k-points): 15 s on 16 vCPUs (Intel Xeon)."]}}